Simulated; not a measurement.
{"formula": "ZnGa5Sn", "space_group": "P4/mmm", "property": "Mössbauer parameters", "of": {"nucleus": "119Sn"}, "method": {"name": "r²SCAN", "program": "dft", "known_error": "In our tests its isomer shifts missed 27 measured ones by 0.12 mm/s on average, and its splittings were typically a quarter off, and too large for tin(II)."}, "notes": ["The parameters are for atoms at rest. Velocities are for the γ ray of 23.87 keV. The splitting has the sign of eQVzz, for the excited level's tabulated quadrupole moment Q of −132 mb (Stone, IAEA, INDC(NDS)-0833, 2021).", "The isomer shift is against CaSnO₃ or SnO₂, from the density at the nucleus by a straight line that is fitted to the measured shifts of 27 sites. How well it ranks similar crystals hasn't been tested.", "Spin–orbit coupling is left out, which can move the gradients at and beside Sn. In our tests it moved some heavy elements' by next to nothing, and Bi's in Bi₂Se₃ by over half.", "The remaining notes are on the crystal's structure and ground state.", "r²SCAN puts grey tin, the reference for Sn, about 0.1 eV per atom too far below white tin, the metal (against the real difference in Mehl et al., arXiv:2010.07168). So a metal's formation energy can be about 0.1 eV too high for each Sn atom, as our fit to measured intermetallics also finds, with a wide scatter. That changes its energy above the hull only where elemental Sn is a competing phase."], "values": {"sites": {"Sn": {"isomer_shift_mm_per_s": 2.58, "quadrupole_splitting_mm_per_s": 0.18, "Vzz_1e21_V_per_m2": -2.23, "asymmetry": 0, "Vzz_axis": "along c"}}}, "structure": {"cell": {"a": 4.081, "c": 8.223}, "sites": [["Zn", "1a", 0, 0, 0], ["Ga", "1c", 0.5, 0.5, 0], ["Ga", "4i", 0, 0.5, 0.2409], ["Sn", "1d", 0.5, 0.5, 0.5]], "relaxed_in": "r²SCAN", "starting_structure": "a calculated one from the Alexandria database"}, "ground_state": {"method": "r²SCAN", "program": "dft", "energy_above_hull_meV_per_atom": 140, "magnetic_order": "none"}, "notes_on_the_results": {"notes": ["By Löwdin's projections, Sn's valence shell holds 1.41 s and 2.26 p electrons, of which the p orbital along the axis of Vzz holds 0.74 electrons, and the two across it 0.76 each on average. These counts move charge from anions to cations, so they compare only between sites with like neighbours, and to about 0.03 electron. In our tests an imbalance of under 0.2 electron followed the gradient poorly. In a few test crystals an s electron was worth about +3.6 mm/s of shift, and a p electron −0.4."]}, "run_times": {"this_property": ["r²SCAN single point with electric field gradients (7 atoms, 2,744 k-points): 11 s on 16 vCPUs (AMD EPYC).", "r²SCAN single point with electric field gradients (7 atoms, 1,352 k-points): 23 s on 4 vCPUs (AMD EPYC).", "r²SCAN single point (7 atoms, 648 k-points): 16 s on 4 vCPUs (AMD EPYC).", "Together these used 5.5 vCPU-minutes."]}}